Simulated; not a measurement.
{"formula": "Eu2CuO4", "space_group": "I4/mmm", "property": "electric field gradients and quadrupole couplings", "method": {"name": "r²SCAN+U (U = 3 eV on Cu)", "program": "dft", "known_error": "In our tests on 74 crystals, none a known magnet or with a U, 83 quadrupole couplings lay typically 10% from the measured ones, but small ones can be far off, and in four salts with nearly degenerate d orbitals Fe's Mössbauer splittings were mostly 1.6 to 3 times too large."}, "notes": ["The gradients are for atoms at rest. Vzz is the tensor's principal value of largest size. A coupling is the size of eQVzz/h, for the isotope's tabulated quadrupole moment Q (Stone, IAEA, INDC(NDS)-0833, 2021). A site's number counts its element's sites in the structure's order.", "Spin–orbit coupling is left out, which can move the gradients at and beside Eu. In our tests it moved some heavy elements' by next to nothing, and Bi's in Bi₂Se₃ by over half.", "The gradients are those of the magnetic state, whose order, uneven filling of the orbitals or slight distortion can give a site a gradient or an asymmetry that the structure's symmetry forbids. Where it makes a site's atoms differ, the largest is given. An NQR line leaves out the hyperfine field of that order, which would split it.", "The remaining notes are on the crystal's structure and ground state.", "r²SCAN puts Eu's filled 4f levels too high, which narrows the gap of a compound of divalent Eu or closes it, and its volume can be 5% too small. It also binds trivalent Eu too weakly, by about 0.6 eV for each Eu atom beyond its usual error, in our test against measurement.", "Beside the open 4f shell of trivalent Ce, Eu or Yb, the gap in r²SCAN+U usually opens at the 4f levels, and was 4 to 8 times too narrow in our tests on five oxides.", "r²SCAN+U can choose the wrong magnetic order, or give one to a crystal that really has none."], "caution": "Some of these results are doubtful; see the notes after them.", "structure": {"cell": {"a": 3.893, "c": 11.911}, "sites": [["Eu", "4e", 0, 0, 0.3516], ["Cu", "2a", 0, 0, 0], ["O", "4c", 0, 0.5, 0], ["O", "4d", 0, 0.5, 0.25]], "relaxed_in": "r²SCAN+U (U = 3 eV on Cu)", "starting_structure": "a calculated one from the Materials Project"}, "values": {"sites": {"Eu": {"Vzz_1e21_V_per_m2": null}, "Cu": {"Vzz_1e21_V_per_m2": -5.22, "asymmetry": 0.0, "Vzz_axis": "along c", "isotope": "63Cu", "quadrupole_coupling_size_MHz": 27.8, "highest_NQR_line_MHz": 13.9}, "O1": {"Vzz_1e21_V_per_m2": 10.3, "asymmetry": 0.31, "isotope": "17O", "quadrupole_coupling_size_MHz": 6.4, "highest_NQR_line_MHz": 1.89}, "O2": {"Vzz_1e21_V_per_m2": -0.44, "asymmetry": 0.98, "isotope": "17O", "quadrupole_coupling_size_MHz": 0.272, "highest_NQR_line_MHz": 0.072}}}, "ground_state": {"method": "r²SCAN+U", "program": "dft", "energy_above_hull_meV_per_atom": 0, "magnetic_order": "antiferromagnetic"}, "notes_on_the_results": {"notes": ["In 10²¹ V/m², Vzz comes out as +2.58 (asymmetry 0.02) at Eu. That isn't given as a value, since the f shell isn't half full, and this calculation can't be relied on for which of its orbitals are filled.", "By Löwdin's projections, Cu's d orbitals hold 9.33 electrons, and dxy + dx²−y² − (dxz + dyz)/2 − dz² is −0.53, with z along the axis of Vzz. These counts move charge from anions to cations, so they compare only between sites with like neighbours, and to about 0.03 electron. A positive imbalance makes Vzz more positive, but uneven p orbitals, which aren't counted, often outweigh it.", "Where the asymmetry is near 1, Vzz's sign and axis say little.", "The remaining notes are on the crystal's structure and ground state.", "Its Eu has a moment of about 6 μB, which marks it as trivalent, or nearly so. The real trivalent ion has no moment in its ground state, since its orbital moment, which is left out here, cancels its spin. r²SCAN+U also puts its one empty majority-spin 4f level at or just above the Fermi level, which closes any real gap or makes it far too narrow.", "The electrons with a U may settle in several states, and this is the lowest that a search found in this cell."]}, "run_times": {"this_property": ["r²SCAN+U single point with electric field gradients (14 atoms, 200 k-points, spin-polarised): 24 s on 16 vCPUs (AMD EPYC).", "r²SCAN+U single point (14 atoms, 200 k-points, spin-polarised): 29 s on 16 vCPUs (AMD EPYC).", "Together these used 14 vCPU-minutes."]}}